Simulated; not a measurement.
{"formula": "InV3O9", "space_group": "C2/c", "property": "Seebeck coefficient against doping and temperature", "of": {"carriers": "electrons"}, "method": {"name": "Boltzmann equation at a constant relaxation time, on r²SCAN's bands with spin–orbit coupling", "program": "The DFT code and BoltzTraP2 26.3.1", "known_error": "In our only tests with gaps over 1 eV in r²SCAN, on three oxides and TiCoSb, whose gaps reach 2.2 eV, it fell short of all 14 measured coefficients, typically by a third. Our checks add no k-points between the lines that a note describes, so a value can occasionally be off by several times what they show, above all where many bands cross near an edge, as in a supercell."}, "notes": ["Each mass is that of one parabolic band with as many electrons and the same conductivity or Seebeck coefficient.", "The values without an axis are for grains of all orientations side by side. In so low a symmetry the axes are the conductivity's principal ones, which are found anew at each doping and temperature.", "While one sign of carrier conducts, the coefficient depends on how the relaxation time changes with energy, and not on its length. The second set of values has scattering in proportion to the density of states, which in doped crystals missed measurements by more, nearly always falling short, and sometimes had the wrong sign.", "The highest power factor is sought among the dopings of 10¹⁷ to 10²¹ per cm³ that give the coefficient the carriers' own sign, and leave the Fermi level within 0.5 eV of the gap.", "Doping only moves the Fermi level in the static crystal's bands, which is crude at 10²¹ per cm³. Phonon drag and polarons are left out, and whether the crystal can be so doped or so heated isn't calculated.", "The remaining notes are on the crystal's structure and ground state.", "In our tests on thirteen oxides of pentavalent V, the gap in r²SCAN was from 13% narrower than the measured one to 30% wider, and more often wider."], "structure": {"cell": {"a": 14.443, "b": 7.193, "c": 10.341, "beta": 125.92}, "sites": [["In", "4c", 0.25, 0.25, 0], ["V", "4e", 0, 0.4651, 0.25], ["V", "8f", 0.1159, 0.1016, 0.1773], ["O", "4a", 0, 0, 0], ["O", "8f", 0.0692, 0.3217, 0.193], ["O", "8f", 0.0967, 0.4039, 0.9025], ["O", "8f", 0.1534, 0.0296, 0.8324], ["O", "8f", 0.2252, 0.1266, 0.1666]], "relaxed_in": "r²SCAN", "starting_structure": "a calculated one from the Alexandria database"}, "values": {"net_doping_per_cm3": [1e+18, 1e+19, 1e+20, 1e+21], "seebeck_coefficient_microvolt_per_K": {"300 K": [-679, -481, -284, -99], "600 K": [-739, -541, -343, -145], "900 K": [-769, -571, -372, -173]}, "seebeck_coefficient_with_scattering_by_density_of_states_microvolt_per_K": {"300 K": [-635, -436, -241, -68], "600 K": [-713, -515, -318, -128], "900 K": [-756, -557, -359, -165]}, "seebeck_coefficient_by_axis_microvolt_per_K": {"best conducting": {"300 K": [-688, -489, -293, -106], "600 K": [-744, -545, -347, -148], "900 K": [-771, -572, -374, -173]}, "second": {"300 K": [-682, -484, -287, -96], "600 K": [-736, -538, -339, -140], "900 K": [-765, -567, -368, -169]}, "third": {"300 K": [-659, -461, -265, -85], "600 K": [-734, -535, -338, -147], "900 K": [-771, -573, -375, -179]}}, "conductivity_over_relaxation_time_1e18_per_ohm_m_s": {"300 K": [0.0068, 0.068, 0.66, 5.4], "600 K": [0.0046, 0.046, 0.46, 3.9], "900 K": [0.0035, 0.035, 0.34, 3.0]}, "conductivity_over_relaxation_time_by_axis_1e18_per_ohm_m_s": {"best conducting": {"300 K": [0.0094, 0.093, 0.92, 7.9], "600 K": [0.0067, 0.067, 0.66, 5.8], "900 K": [0.0051, 0.051, 0.51, 4.5]}, "second": {"300 K": [0.0061, 0.061, 0.6, 4.9], "600 K": [0.0042, 0.042, 0.41, 3.4], "900 K": [0.0031, 0.031, 0.3, 2.6]}, "third": {"300 K": [0.0049, 0.049, 0.47, 3.3], "600 K": [0.003, 0.03, 0.29, 2.4], "900 K": [0.0022, 0.022, 0.22, 1.9]}}, "fermi_level_above_the_conduction_band_bottom_eV": {"300 K": [-0.15, -0.09, -0.02, 0.06], "600 K": [-0.35, -0.23, -0.11, 0.03], "900 K": [-0.57, -0.39, -0.21, -0.01]}, "conductivity_mass_in_electron_masses": {"300 K": [4.1, 4.2, 4.2, 5.3], "600 K": [6.1, 6.1, 6.2, 7.3], "900 K": [8.1, 8.1, 8.2, 9.3]}, "seebeck_mass_in_electron_masses": {"300 K": [4.2, 4.2, 4.2, 3.5], "600 K": [3.4, 3.4, 3.3, 2.9], "900 K": [2.8, 2.8, 2.8, 2.5]}, "highest_power_factor_over_relaxation_time_1e10_W_per_m_K2_s": {"300 K": 7.2, "600 K": 8.9, "900 K": 9.2}, "doping_at_that_power_factor_per_cm3": {"300 K": 4e+20, "600 K": 6e+20, "900 K": 8e+20}, "seebeck_coefficient_at_that_power_factor_microvolt_per_K": {"300 K": -177, "600 K": -191, "900 K": -193}, "gap_of_these_bands_eV": 3.06}, "ground_state": {"method": "r²SCAN", "program": "dft", "energy_above_hull_meV_per_atom": 2, "magnetic_order": "none"}, "notes_on_the_results": {"notes": ["The bands have a gap of 3.06 eV, against a gap of 3.06 eV without spin–orbit coupling.", "Within 0.3 eV of their bottom, the conduction bands have minima at a point near k = (1, 0.2, 0) (2 valleys). Here k is in the reciprocal axes of the conventional cell. Valleys with a barrier of under 15 meV between them count as one. Where two bands cross, the interpolation can make the crossing look like a valley.", "The sums count the calculated bands' states within 1.2 eV of the band edges, with BoltzTraP2's limit on the Fermi function's argument (fd._FD_XMAX) set to 60. For the second set, our script finds the mean squared velocity at each energy in bins of 0.005 meV, on up to eight randomly shifted k-meshes.", "BoltzTraP2 interpolated the bands from 276 k-points that symmetry leaves distinct, and misses further points near the edges by about 2 meV. The crystal's lattice planes lie up to 8.4 Å apart, so each k-point near a band edge was put on a line of 16 across the zone, at right angles to those planes. As a check, the sums were repeated with lines of half as many, and with a Fourier series that is smoother from one line to the next, each time with other random shifts. That changes the given tables of Seebeck coefficients and conductivities by 2% or less, with a coefficient's size taken as at least 86 μV/K and at most 500."]}, "run_times": {"this_property": ["r²SCAN+SOC single point with band energies, 2 runs (26 atoms, 24 k-points): 34 s (bands at 32 k-points) and 52 s (bands at 65 k-points) on 16 vCPUs (AMD EPYC).", "r²SCAN+SOC single point with band energies, 2 runs (26 atoms, 24 k-points): 3.0 min (bands at 110 k-points) and 3.3 min (bands at 111 k-points) on 16 vCPUs (Intel Xeon).", "BoltzTraP2, band interpolation and Boltzmann transport, 3 runs (26 atoms, 25 bands): from 20 s to 33 s (both of those: 276 irreducible k-points) on 4 vCPUs (AMD EPYC), summing to 80 s.", "BoltzTraP2, band interpolation and search for valleys (26 atoms, 25 bands, 61 irreducible k-points): 3 s on 4 vCPUs (AMD EPYC).", "Together these used 2.1 vCPU-hours."]}}